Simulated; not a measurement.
{"formula": "RbKSiTe3", "space_group": "P-1", "property": "orbital make-up of the electronic states", "method": {"name": "r²SCAN+rVV10, with Löwdin's projections of the states", "program": "our DFT code", "known_error": "In our tests on 61 crystals, our DFT code and VASP agreed within 0.05 eV on a centre and 1 point on a share nine times in ten, but another choice of orbitals often changes a share by 10 to 60% of itself, and typically moves a centre by 0.1 eV, or by 0.3 for an early metal's d and 0.7 for a metal's p."}, "notes": ["Our DFT code projects the states on free atoms' orbitals, made orthogonal by Löwdin's method, and our own script averages over energy, so counts and shares are approximate.", "A shell's centre is the mean energy of the middle 80% of its filled states, over all its element's atoms, and its marks are the means around their 10% and 90% points. Its count includes its share of the bonds, so a formally empty shell has one too.", "Energies are from the valence-band top, and states are counted down to −17 eV. A shell may have gaps between its marks, so its centre is a mean and needn't be a level. Weight in a distant band can pull a mark far out, and the centre too.", "The shares of the highest filled and the lowest empty state are means over any states that are degenerate with them. Those within 0.3 eV can differ, since a flatter band nearby can outweigh that state.", "The rest of the states lies in shells that aren't named, such as most elements' outer s, or in no orbital, as between the atoms. At the lowest empty state it is so large that the named shells are a poor description. Most metals' empty p shells aren't projected on, so their neighbours' counts and shares take in part of that weight.", "These states are calculated without spin–orbit coupling, which would split Rb 4p and Te 5p.", "The remaining notes are on the crystal's structure and ground state.", "The gap in r²SCAN+rVV10 is typically 20 to 30% too narrow, by our tests."], "caution": "The crystal's structure or ground state is in some doubt; see the notes after the results.", "structure": {"cell": {"a": 7.339, "b": 7.914, "c": 9.207, "alpha": 74.74, "beta": 73.58, "gamma": 66.35}, "sites": [["Rb", "2i", 0.1439, 0.4629, 0.1841], ["K", "2i", 0.3852, 0.7948, 0.3928], ["Si", "2i", 0.1417, 0.9398, 0.8164], ["Te", "2i", 0.1424, 0.1801, 0.5831], ["Te", "2i", 0.2217, 0.0321, 0.0368], ["Te", "2i", 0.3404, 0.6122, 0.7827]], "relaxed_in": "r²SCAN+rVV10", "starting_structure": "a calculated one from the Open Quantum Materials Database"}, "values": {"filled_shells": {"Rb 4p": {"electrons_per_atom": 6.0, "centre_eV": -10.74, "lower_mark_eV": -11.0, "upper_mark_eV": -10.4}, "K 3p": {"electrons_per_atom": 6.0, "centre_eV": -13.58, "lower_mark_eV": -13.6, "upper_mark_eV": -13.5}, "Si 3p": {"electrons_per_atom": 2.5, "centre_eV": null, "lower_mark_eV": null, "upper_mark_eV": -2.1}, "Te 5s": {"electrons_per_atom": 1.8, "centre_eV": -10.05, "lower_mark_eV": -11.8, "upper_mark_eV": -5.8}, "Te 5p": {"electrons_per_atom": 4.7, "centre_eV": -1.39, "lower_mark_eV": -4.2, "upper_mark_eV": -0.2}}, "shares_within_0.3_eV_of_the_valence_band_top_percent": {"Te 5p": 97, "the rest": 3}, "shares_within_0.3_eV_of_the_conduction_band_bottom_percent": {"Te 5p": 48, "Si 3p": 13, "Te 5s": 1, "the rest": 38}, "shares_of_the_highest_filled_state_percent": {"Te 5p": 98, "the rest": 1}, "shares_of_the_lowest_empty_state_percent": {"Te 5p": 43, "Si 3p": 15, "Te 5s": 2, "the rest": 40}}, "ground_state": {"method": "r²SCAN+rVV10", "program": "our DFT code", "energy_above_hull_meV_per_atom": 14, "magnetic_order": "none"}, "notes_on_the_results": {"notes": ["Part of Si 3p lies far down, among the s bands, which pull its lower mark down to −10.5 eV, and can pull its centre too, which comes out at −4.48 eV, so neither is given as a value.", "The highest energy at which Rb 4p holds most of the states is −10.52 eV, with no empty range between that and the next filled states. The highest energy at which K 3p holds most of the states is −13.52 eV, and the next band begins 1.15 eV above that.", "The remaining notes are on the crystal's structure and ground state.", "The crystal's relaxation moved far from the starting structure."]}, "run_times": {"this_property": ["Our DFT code, r²SCAN+rVV10 single point with density of states (12 atoms, 48 k-points, 504-point k-mesh for the density of states): 52 s on 16 vCPUs (AMD EPYC)."]}}